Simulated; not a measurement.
{"formula": "HfPd5In4", "space_group": "P4/mmm", "property": "Bader charges", "method": {"name": "r²SCAN, with Bader's analysis of the density", "program": "our DFT code", "known_error": "In our tests on over 100 crystals, our DFT code's and VASP's mean charges of an element differed by 0.01 e in the median, and by about 0.3 e at most, in perchlorates, where our DFT code's match a calculation with all the electrons."}, "notes": ["Sites are numbered by element in the order of the structure's list, and are given only where an element's atoms differ by 0.05 e or more.", "A Bader charge is not an oxidation state: in a salt it's usually smaller, and in an alloy it also counts how the atoms share the space.", "Our own script averages the atoms' charges, and gives any maximum of the density on a bond between two like atoms of a non-metal or metalloid to those atoms.", "Electrons between the atoms, as in an electride, count as an atom's unless the density has a maximum there.", "The values leave out spin–orbit coupling."], "structure": {"cell": {"a": 3.327, "c": 15.996}, "sites": [["Hf", "1a", 0, 0, 0], ["Pd", "1d", 0.5, 0.5, 0.5], ["Pd", "2h", 0.5, 0.5, 0.093], ["Pd", "2h", 0.5, 0.5, 0.3023], ["In", "2g", 0, 0, 0.2003], ["In", "2g", 0, 0, 0.4]], "relaxed_in": "r²SCAN", "starting_structure": "a calculated one from the Alexandria database"}, "values": {"mean_charges_e": {"Hf": 1.77, "Pd": -0.79, "In": 0.55}, "charges_of_unlike_sites_e": {"Pd1": -0.6, "Pd2": -1.06, "Pd3": -0.62, "In1": 0.48, "In2": 0.62}, "mean_basin_volumes_Å3": {"Hf": 12.9, "Pd": 19.2, "In": 17.0}}, "ground_state": {"method": "r²SCAN", "program": "our DFT code", "energy_above_hull_meV_per_atom": 59, "magnetic_order": "none"}, "run_times": {"this_property": ["Our DFT code, r²SCAN single point with Bader charges (10 atoms, 484 k-points): 30 s on 4 vCPUs (AMD EPYC)."]}}